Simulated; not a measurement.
{"formula": "NaLa2USe6", "space_group": "R3", "property": "electric field gradients and quadrupole couplings", "method": {"name": "r²SCAN+rVV10", "program": "dft", "known_error": "In our tests on 74 crystals, none a known magnet or with a U, 83 quadrupole couplings lay typically 10% from the measured ones, but small ones can be far off, and in four salts with nearly degenerate d orbitals Fe's Mössbauer splittings were mostly 1.6 to 3 times too large."}, "notes": ["The gradients are for atoms at rest. Vzz is the tensor's principal value of largest size. A coupling is the size of eQVzz/h, for the isotope's tabulated quadrupole moment Q (Stone, IAEA, INDC(NDS)-0833, 2021). A site's number counts its element's sites in the structure's order.", "Spin–orbit coupling is left out, which can move the gradients at and beside U. In our tests it moved some heavy elements' by next to nothing, and Bi's in Bi₂Se₃ by over half.", "The gradients are those of the magnetic state, whose order, uneven filling of the orbitals or slight distortion can give a site a gradient or an asymmetry that the structure's symmetry forbids. Where it makes a site's atoms differ, the largest is given. An NQR line leaves out the hyperfine field of that order, which would split it.", "The remaining notes are on the crystal's structure and ground state.", "A partly filled 5f shell has several states in r²SCAN, and a calculation can end in one that is up to 0.1 eV per atom above the lowest, with another gap and another ranking of the magnetic orders.", "The ground state's moments on uranium are the spins alone, without the orbital moments that spin–orbit coupling brings. The real moments on uranium, and their order, may be quite different, or they may vanish.", "r²SCAN puts the filled 5f levels of uranium too high and the empty ones too low, so the real gap may be much wider than r²SCAN's.", "With spin–orbit coupling a gap in r²SCAN+rVV10 is usually too narrow, so it needn't be nearer the real one than the gap without.", "r²SCAN+rVV10 can choose the wrong magnetic order, or give one to a crystal that really has none."], "caution": "Some of these results are doubtful; see the notes after them.", "values": {"sites": {"Na": {"Vzz_1e21_V_per_m2": 0.24, "asymmetry": 0.0, "Vzz_axis": "along c", "isotope": "23Na", "quadrupole_coupling_size_MHz": 0.592, "highest_NQR_line_MHz": 0.296}, "La1": {"Vzz_1e21_V_per_m2": 4.24, "asymmetry": 0.0, "isotope": "139La", "quadrupole_coupling_size_MHz": 21.1, "highest_NQR_line_MHz": 4.53}, "La2": {"Vzz_1e21_V_per_m2": 4.81, "asymmetry": 0.0, "isotope": "139La", "quadrupole_coupling_size_MHz": 24.0, "highest_NQR_line_MHz": 5.13}, "U": {"Vzz_1e21_V_per_m2": null}, "Se1": {"Vzz_1e21_V_per_m2": -3.05, "asymmetry": 0.88}, "Se2": {"Vzz_1e21_V_per_m2": -1.89, "asymmetry": 0.72}}}, "structure": {"cell": {"a": 7.42, "c": 19.136}, "sites": [["Na", "3a", 0, 0, 0], ["La", "3a", 0, 0, 0.2072], ["La", "3a", 0, 0, 0.7188], ["U", "3a", 0, 0, 0.5125], ["Se", "9b", 0.0104, 0.7178, 0.6028], ["Se", "9b", 0.0466, 0.3314, 0.1029]], "relaxed_in": "r²SCAN+rVV10", "starting_structure": "a calculated one from the Alexandria database"}, "ground_state": {"method": "r²SCAN+rVV10", "program": "dft", "energy_above_hull_meV_per_atom": 115, "magnetic_order": "antiferromagnetic"}, "notes_on_the_results": {"notes": ["In 10²¹ V/m², Vzz comes out as −3.69 (asymmetry 0.00) at U. That isn't given as a value, since the f shell may be partly filled, and this calculation can't be relied on for which of its orbitals are filled.", "Where the asymmetry is near 1, Vzz's sign and axis say little.", "The remaining notes are on the crystal's structure and ground state.", "The ground state's band edges weren't searched for again with spin–orbit coupling, so its gap with that may be too wide."]}, "run_times": {"this_property": ["r²SCAN+rVV10 single point with electric field gradients (20 atoms, 64 k-points, spin-polarised): 95 s on 16 vCPUs (Intel Xeon)."]}}